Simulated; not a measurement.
{"formula": "RhPt4Cu4", "space_group": "I4/mmm", "property": "Bader charges", "method": {"name": "r²SCAN, with Bader's analysis of the density", "program": "our DFT code", "known_error": "In our tests on over 100 crystals, our DFT code's and VASP's mean charges of an element differed by 0.01 e in the median, and by about 0.3 e at most, in perchlorates, where our DFT code's match a calculation with all the electrons."}, "notes": ["A Bader charge is not an oxidation state: in a salt it's usually smaller, and in an alloy it also counts how the atoms share the space.", "Our own script averages the atoms' charges, and gives any maximum of the density on a bond between two like atoms of a non-metal or metalloid to those atoms.", "Electrons between the atoms, as in an electride, count as an atom's unless the density has a maximum there.", "The values leave out spin–orbit coupling."], "values": {"mean_charges_e": {"Rh": 0.08, "Pt": -0.33, "Cu": 0.31}, "mean_basin_volumes_Å3": {"Rh": 14.0, "Pt": 16.4, "Cu": 10.8}}, "structure": {"cell": {"a": 8.015, "c": 3.82}, "sites": [["Rh", "2a", 0, 0, 0], ["Pt", "8h", 0.3316, 0.3316, 0], ["Cu", "8i", 0.3396, 0, 0]], "relaxed_in": "r²SCAN", "starting_structure": "a calculated one from the Alexandria database"}, "ground_state": {"method": "r²SCAN", "program": "our DFT code", "energy_above_hull_meV_per_atom": 94, "magnetic_order": "none"}, "run_times": {"this_property": ["Our DFT code, r²SCAN single point with Bader charges (9 atoms, 648 k-points): 50 s on 4 vCPUs (Intel Xeon)."]}}